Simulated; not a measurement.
{"formula": "Dy2Sn2O7", "space_group": "Fd-3m", "property": "lattice thermal conductivity", "of": {"temperature_K": 300}, "method": {"name": "the phonons' Boltzmann equation with three-phonon, four-phonon and isotope scattering, and wave-like tunnelling between branches, on forces from r²SCAN", "program": "Our DFT code, phono3py 4.13 and FourPhonon 1.3, with our own scripts for the force constants", "known_error": "In our test of r²SCAN near 300 K on 44 crystals that are bonded in three dimensions, it lay typically 13% above single crystals' measured values and 50% above polycrystals', and one in ten was off by a factor of 2."}, "notes": ["The crystal is taken as perfectly ordered, and any mixing of its elements on one kind of site, as in a solid solution, would usually lower the conductivity, and greatly if their masses differ widely.", "The conductivity is a mean over directions, for the perfect lattice as it is at 0 K, whether or not that survives to this temperature.", "The force constants were fitted to the forces in 32 randomly displaced supercells, with Born charges found by perturbation theory in our DFT code with r²SCAN.", "The strongest bonds set the cubic forces' share, which says little of a loosely held atom.", "The carriers' medians are weighted by the heat that each mode carries, and that of the free path needn't be the product of the other two. These medians follow whichever modes still carry the heat, so more scattering can raise them.", "Branches are counted from the lowest at each wavevector.", "The phonons' mesh has 343 wavevectors, and a listed mode's share of the heat is that of all its equivalent wavevectors together. The modes nearest Γ also stand for the longer waves that the mesh misses, so their shares, and those of the lowest frequencies, depend on the mesh.", "Tunnelling between branches is in the conductivity, and is left out of the shares of the heat and of the medians.", "The 4f levels of Dy, which scatter phonons and hold heat in a real crystal, are left out.", "Wavevectors q are in the reciprocal axes of the conventional cell.", "Our tests of these vibrations against measurement had no crystal with a partly filled 4f shell in the core.", "The values leave out spin–orbit coupling.", "The remaining notes are on the crystal's structure and ground state.", "Dy is calculated as trivalent, with its 4f electrons held in the core, so their moment and levels are left out. Its PAW file is pslibrary's, regenerated with an added f projector that was set by agreement with VASP.", "The gap in r²SCAN is usually too narrow, but the 4f levels that are left out, above all Pr's and Tb's, can really lie inside a wide gap, and make the real one narrower still.", "The ground state's values with spin–orbit coupling are our DFT code's without it, plus the changes that VASP finds in r²SCAN, since our DFT code can't add it with our PAW files that hold 4f electrons in the core."], "structure": {"origin_choice": 2, "cell": {"a": 10.385}, "sites": [["Dy", "16c", 0, 0, 0], ["Sn", "16d", 0.5, 0.5, 0.5], ["O", "8a", 0.125, 0.125, 0.125], ["O", "48f", 0.4119, 0.125, 0.125]], "relaxed_in": "r²SCAN", "starting_structure": "a calculated one from the Materials Project"}, "values": {"conductivity_W_per_m_K": 3.6, "isotopically_pure_conductivity_W_per_m_K": 3.7, "conductivity_in_100_nm_grains_W_per_m_K": 2.3, "frequency_below_which_heat_is_carried_in_100_nm_grains_cm-1": {"50%": 64, "90%": 266}, "percent_of_heat_by_the_lowest_three_branches_in_100_nm_grains": 54, "lattice_thermal_diffusivity_mm2_per_s": 1.4, "isochoric_heat_capacity_MJ_per_m3_K": 2.53, "heat_carriers": {"median_free_path_nm": 76, "median_speed_km_per_s": 3.3, "median_lifetime_ps": 14, "percent_of_heat_capacity_that_carries_half_the_heat": 0.2}, "frequency_below_which_heat_is_carried_cm-1": {"50%": 48, "90%": 209}, "percent_of_heat_by_frequency_cm-1": {"0 to 50": 52, "50 to 100": 27, "100 to 150": 6, "150 to 200": 4, "200 to 250": 4, "250 to 300": 2, "300 to 350": 1, "over 350": 4}, "percent_of_heat_by_branch": {"1": 25, "2": 26, "3": 21, "4": 1, "5": 1, "6": 6, "7 to 66": 21}, "modes_that_carry_the_most_heat": [{"branch": 1, "at": "q = (1/7, 1/7, 1/7)", "equivalent_wavevectors": 8, "frequency_cm-1": 29, "speed_km_per_s": 3.4, "lifetime_ps": 61, "percent_of_heat": 13.8}, {"branch": 2, "at": "q = (1/7, 1/7, 1/7)", "equivalent_wavevectors": 8, "frequency_cm-1": 29, "speed_km_per_s": 3.4, "lifetime_ps": 61, "percent_of_heat": 13.8}, {"branch": 3, "at": "q = (1/7, 1/7, 1/7)", "equivalent_wavevectors": 8, "frequency_cm-1": 49, "speed_km_per_s": 6.0, "lifetime_ps": 15, "percent_of_heat": 10.6}, {"branch": 3, "at": "q = (2/7, 0, 0)", "equivalent_wavevectors": 6, "frequency_cm-1": 58, "speed_km_per_s": 5.9, "lifetime_ps": 17, "percent_of_heat": 8.3}, {"branch": 2, "at": "q = (2/7, 2/7, 0)", "equivalent_wavevectors": 12, "frequency_cm-1": 45, "speed_km_per_s": 2.8, "lifetime_ps": 22, "percent_of_heat": 4.1}, {"branch": 2, "at": "q = (3/7, 1/7, 1/7)", "equivalent_wavevectors": 24, "frequency_cm-1": 51, "speed_km_per_s": 2.8, "lifetime_ps": 11, "percent_of_heat": 3.6}, {"branch": 6, "at": "q = (3/7, 1/7, 1/7)", "equivalent_wavevectors": 24, "frequency_cm-1": 90, "speed_km_per_s": 4.7, "lifetime_ps": 3.9, "percent_of_heat": 3.5}, {"branch": 1, "at": "q = (2/7, 0, 0)", "equivalent_wavevectors": 6, "frequency_cm-1": 32, "speed_km_per_s": 3.3, "lifetime_ps": 23, "percent_of_heat": 3.5}], "heat_capacity_weighted_anharmonic_linewidth_percent_of_frequency": 3.7, "cubic_forces_at_classical_thermal_displacements_percent_of_harmonic": 14, "four_phonon_percent_of_heat_carrying_phonons_scattering": 12, "tunnelling_percent_of_conductivity": 14}, "ground_state": {"method": "r²SCAN", "program": "our DFT code", "energy_above_hull_meV_per_atom": 0, "magnetic_order_without_4f_moments": "none"}, "notes_on_the_results": {"notes": ["The conductivity would be 15% higher without four-phonon scattering, and unchanged in the relaxation-time approximation.", "Our own correction for the longest sound waves, which phono3py's mesh samples poorly, gives 20% of the conductivity.", "The grains' walls are taken to scatter every phonon. The conductivity in grains includes 0.50 W/(m K) of tunnelling, which was calculated again with the walls' scattering added to the modes' widths.", "Tunnelling isn't calculated again for the mean values without four-phonon scattering and with one isotope of each element, but is held at 0.50 W/(m K).", "By the fitted force constants, the lowest optical mode at Γ is 61 cm⁻¹, with 99% of its kinetic energy on Dy; and the lowest mode of the waves that double the cell, at L, is 62 cm⁻¹, moving the atoms mostly across the wavevector, with 100% of its kinetic energy on Dy. A mode can be low because its atoms are heavy, so these shares needn't show which atom is held most loosely.", "A separate calculation of its harmonic spectrum, by frozen waves, found no imaginary mode at its own wavevectors."]}, "run_times": {"this_property": ["Drawing of randomly displaced supercells: 1 s on 4 vCPUs (AMD EPYC).", "Our DFT code, r²SCAN single point, 24 runs: from 9 s (110 atoms, 2 k-points) to 26 s (110 atoms, 2×2×2 k-mesh) on 16 vCPUs (AMD EPYC), summing to 5.6 min.", "Our DFT code, r²SCAN single point, 12 runs: from 20 s (88 atoms, 2 k-points) to 25 s (66 atoms, 4 k-points) on 4 vCPUs (AMD EPYC), summing to 4.5 min.", "Our DFT code, r²SCAN DFPT permittivity and Born charges with their ground state (22 atoms, 3×3×3 k-mesh, 4×4×4 k-mesh for the field's response in a reduced basis): 91 s on 16 vCPUs (AMD EPYC).", "phono3py and FourPhonon, phonon Boltzmann transport with three-phonon scattering and randomly sampled four-phonon processes, after a fit of force constants to given forces (22 atoms, 343 three-phonon q-points): 91 s on 16 vCPUs (AMD EPYC).", "Together these used 2.6 vCPU-hours."]}}